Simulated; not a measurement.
{"formula": "Nd2O2Te", "space_group": "I4/mmm", "property": "relaxed structure and formation energy", "method": {"name": "r²SCAN", "program": "our DFT code", "known_error": "On compounds of trivalent lanthanides with 4f in the core in our tests, it missed measured volumes by 1.5% and five formation enthalpies by 0.1 eV per atom on average. Its competing phases and elements may have used one too. Put on one zero, their energies agreed within 0.13 meV per atom in nine of ten, but about one magnetic run in fifty ended in another state."}, "notes": ["A learned potential took the relaxation's first steps, and DFT finished it. No distortion of lower symmetry was looked for, except any that an order of spins or orbitals brings, so the crystal may be unstable against one.", "The values with spin–orbit coupling rest on a further run, with no atom moved. All the others leave it out. In our tests on six compounds, our DFT code and VASP differed by 0.01 eV per atom on average in the coupling's effect on the formation energy.", "The hull is built from a list of measured and predicted phases of these elements, in the same method. Most of those were relaxed by a learned potential and then loosely by DFT, which in a few left the potential's cell as it was.", "The formation energy is relative to double hcp Nd, O₂ molecules and trigonal Te.", "Nd is calculated as trivalent, with its 4f electrons held in the core, so their moment and levels are left out. Its PAW file is pslibrary's, regenerated with an added f projector that was set by agreement with VASP.", "Holding 4f in the core leaves false steps in formation energy from one lanthanide to the next. In our tests against measurement, and relative to La₂O₃, the sesquioxides in plain r²SCAN are bound too weakly by 0.4 eV for each Pr, 0.25 for Nd and 0.1 for Sm, and too strongly by up to 0.1 for Tb to Er and 0.2 for Tm. Gd's and Lu's, with 4f in the valence, are 0.15 and 0.2 too weak on that scale. The steps are smaller in alloys. The energy above the hull mostly cancels these steps. A frozen 4f shell overstates the lanthanides' contraction. In our r²SCAN tests against measured cells, insulators' volumes were typically 2% too large with Pr or Nd and 1 to 2% too small with Dy to Tm, against 0.5% too large with Y, La or Lu.", "The gap in r²SCAN is typically 20 to 30% too narrow, by our tests.", "With spin–orbit coupling a gap in r²SCAN is usually too narrow, so it needn't be nearer the real one than the gap without.", "Its values with spin–orbit coupling are our DFT code's without it, plus the changes that VASP finds in r²SCAN, since our DFT code can't add it with our PAW files that hold 4f electrons in the core."], "structure": {"cell": {"a": 4.061, "c": 12.943}, "sites": [["Nd", "4e", 0, 0, 0.34], ["O", "4d", 0, 0.5, 0.25], ["Te", "2a", 0, 0, 0]], "relaxed_in": "r²SCAN", "before_relaxation": {"source": "a measured one from the Crystallography Open Database", "space_group": "I4/mmm", "cell": {"a": 4.031, "c": 12.771}, "sites": [["Nd", "4e", 0, 0, 0.3405], ["O", "4d", 0, 0.5, 0.25], ["Te", "2a", 0, 0, 0]]}}, "values": {"formation_energy_eV_per_atom": -3.172, "energy_above_hull_meV_per_atom": 0, "band_gap_eV": 1.97, "gap_is_direct": false, "least_direct_gap_eV": 2.65, "density_g_per_cm3": 6.97, "volume_Å3_per_atom": 21.35, "magnetic_order_without_4f_moments": "none", "formation_energy_with_spin_orbit_eV_per_atom": -3.16, "band_gap_with_spin_orbit_eV": 1.87, "least_direct_gap_with_spin_orbit_eV": 2.38, "dimensions_of_bonding": 3, "is_polar": false, "nearest_neighbours_Å": {"Nd–O": 2.34, "Nd–Te": 3.54}, "neighbours": {"Nd": "4 O at 2.34 Å and 4 Te at 3.54 Å [NdO₄Te₄ square antiprism]", "O": "4 Nd at 2.34 Å", "Te": "8 Nd at 3.54 Å"}, "shortest_distances_of_other_pairs_Å": {"Nd–Nd": 3.7}, "lowest_mixture_of_other_formulas": [{"formula": "Nd2O3", "space_group": "Ia-3", "share_of_atoms": 0.667, "formation_energy_eV_per_atom": -3.616, "structure_is_from": "the Materials Project"}, {"formula": "Nd2Te3", "space_group": "Pnma", "share_of_atoms": 0.333, "formation_energy_eV_per_atom": -1.735, "structure_is_from": "the Materials Project"}], "energy_above_that_mixture_meV_per_atom": -183}, "measured": ["Measured at an unlisted temperature: a = 4.031 Å and c = 12.771 Å (Weber and Schleid, Zeitschrift für anorganische und allgemeine Chemie 625, 1833, 1999; COD 1522148). The relaxed volume is 2.9% larger. In the measured cell, the relaxed fractional coordinates put every atom within 0.01 Å of its measured place.", "Measured: volume 20.75 Å³/atom (diffraction)."], "notes_on_the_results": {"notes": ["Through its 4 O and 4 Te, Nd shares faces with 5 Nd, edges with 8 Nd, and corners with 8 Nd.", "Learned potentials relaxed some other structures of this formula and put them higher, and DFT didn't calculate them. The nearest are in space groups P6_3/mmc and P-3m1, and are estimated to lie about 85 and 90 meV per atom higher.", "The relaxed crystal is itself among the listed phases, one from the Materials Project, and the Materials Project or the COD lists a sample in its space group.", "No moments survive from a start with parallel spins.", "The band gap is indirect, from a point near k = (0.38, 0, 0) to a point near k = (0.44, 0.44, 0.92). The least direct gap lies at Γ. Here k is in the reciprocal axes of the conventional cell.", "In VASP's r²SCAN, the gap with spin–orbit coupling is 1.88 eV, against 1.98 eV without it. Its band edges weren't searched for again with spin–orbit coupling, so its gap with that may be too wide."]}, "run_times": {"relaxation_and_ground_state": ["Our DFT code, r²SCAN single point, 2 runs (5 atoms): 8 s (100 k-points, spin-polarised) and 10 s (400 k-points) on 4 vCPUs (AMD EPYC).", "Our DFT code, r²SCAN relaxation (5 atoms, 100 k-points, 5 steps): 9 s on 4 vCPUs (AMD EPYC).", "Our DFT code, r²SCAN single point with band energies, 3 runs (5 atoms, 100 k-points): from 7 s (bands at 61 k-points) to 8 s (bands at 17 k-points) on 4 vCPUs (AMD EPYC), summing to 22 s."]}}